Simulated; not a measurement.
{"formula": "MgMnO(AsO4)", "space_group": "P2_12_12_1", "property": "relaxed structure and formation energy", "method": {"name": "r²SCAN+U (U = 1.7 eV on Mn)", "program": "dft", "known_error": "On oxides and halides with a U in our tests, it missed measured formation enthalpies by 0.03 eV per atom and volumes by 1% on average. Its competing phases and elements may have used any of our builds. Put on one zero, their energies agreed within 0.13 meV per atom in nine of ten, but about one magnetic run in fifty ended in another state."}, "notes": ["The hull is built from a list of measured and predicted phases of these elements, in the same method. Most of those were relaxed by a learned potential and then loosely by DFT, which in a few left the potential's cell as it was.", "The energies of the metals with a U, and of O₂, F₂ and Cl₂, each have a shift that is fitted to measured formation enthalpies.", "A label such as O1 counts that element's sites, in the structure's order.", "The formation energy is relative to hcp Mg, Mn's fitted energy, black As (not its usual form) and O₂'s fitted energy.", "In our tests on oxides, the gap in r²SCAN with a U missed measured ones by 0.5 eV on average, and was about as often too wide as too narrow.", "r²SCAN+U can choose the wrong magnetic order, or give one to a crystal that really has none."], "caution": "Some of these results are doubtful; see the notes after them.", "structure": {"cell": {"a": 5.948, "b": 8.15, "c": 8.43}, "sites": [["Mg", "4a", 0.1147, 0.1607, 0.3169], ["Mn", "4a", 0.2444, 0.7522, 0.4944], ["As", "4a", 0.0103, 0.0812, 0.6828], ["O", "4a", 0.0048, 0.1515, 0.0959], ["O", "4a", 0.0121, 0.3887, 0.8953], ["O", "4a", 0.0549, 0.2141, 0.5366], ["O", "4a", 0.2314, 0.6326, 0.7248], ["O", "4a", 0.2294, 0.0642, 0.8114]], "relaxed_in": "r²SCAN+U (U = 1.7 eV on Mn)", "before_relaxation": {"source": "a calculated one from the Materials Project", "space_group": "P2_12_12_1", "cell": {"a": 6.067, "b": 8.044, "c": 8.618}, "sites": [["Mg", "4a", 0.0981, 0.1587, 0.3166], ["Mn", "4a", 0.2404, 0.7515, 0.4964], ["As", "4a", 0.0259, 0.0982, 0.6735], ["O", "4a", 0.0073, 0.1464, 0.0933], ["O", "4a", 0.0146, 0.4092, 0.9209], ["O", "4a", 0.091, 0.2389, 0.5348], ["O", "4a", 0.2139, 0.6499, 0.73], ["O", "4a", 0.2403, 0.0705, 0.8046]]}}, "values": {"formation_energy_eV_per_atom": -2.024, "energy_above_hull_meV_per_atom": 79, "band_gap_eV": 1.35, "gap_is_direct": false, "least_direct_gap_eV": 1.51, "density_g_per_cm3": 3.81, "volume_Å3_per_atom": 12.77, "magnetic_order": "ferromagnetic", "kind_of_order_is_decided_in_this_method": true, "net_moment_μB_per_formula_unit": 4.0, "dimensions_of_bonding": 3, "is_polar": false, "nearest_neighbours_Å": {"As–O": 1.66, "Mn–O": 1.86, "Mg–O": 1.94}, "neighbours": {"Mg": "4 O at 1.94 to 2.07 Å [MgO₄, with angles of 80 to 148°]", "Mn": "6 O at 1.86 to 2.17 Å [MnO₆ octahedron, uneven bonds, angles 79 to 99°]", "As": "4 O at 1.66 to 1.71 Å [AsO₄ tetrahedron, angles 103 to 114°]", "O1": "2 Mn at 1.86 and 1.89 Å and 1 Mg at 1.98 Å", "O2": "1 As at 1.71 Å and 2 Mn at 2.03 and 2.10 Å", "O3": "1 As at 1.66 Å and 1 Mg at 1.94 Å", "O4 and O5": "1 As at 1.69 to 1.70 Å, 1 Mg at 2.05 to 2.07 Å and 1 Mn at 2.15 to 2.17 Å"}, "shortest_distances_of_other_pairs_Å": {"Mg–Mn": 2.93, "Mn–Mn": 2.98}, "lowest_mixture_of_other_formulas": [{"formula": "Mg2As2O7", "space_group": "C2/m", "share_of_atoms": 0.688, "formation_energy_eV_per_atom": -2.141, "structure_is_from": "the Materials Project"}, {"formula": "Mn2O3", "space_group": "Pbca", "share_of_atoms": 0.312, "formation_energy_eV_per_atom": -2.018, "structure_is_from": "the Materials Project"}], "energy_above_that_mixture_meV_per_atom": 79}, "notes_on_the_results": {"notes": ["DFT reaches this structure both by itself and after a learned potential has taken the relaxation's first steps. No distortion of lower symmetry was looked for, except any that an order of spins or orbitals brings, so the crystal may be unstable against one.", "Through its 4 O, Mg shares an edge with 1 Mn, and corners with 2 Mn and 3 As. Through its 6 O, Mn shares edges with 1 Mg and 2 Mn, and corners with 2 Mg and 4 As. Through its 4 O, As shares corners with 3 Mg and 4 Mn.", "No other structure of this formula was found to lie lower.", "The gap depends on the magnetic order: on the k-points of the final runs in r²SCAN+U, an order with opposed spins at +0.9 meV per Mn has a gap about 0.4 eV wider than the given order's.", "Occupations of the d shells' natural orbitals, out of 1 for each spin, with U = 1.7 eV on Mn: Mn, majority 1.00 × 2, 0.99, 0.98, 0.47 and minority 0.24, 0.12, 0.10, 0.07, 0.04.", "The electrons with a U may settle in several states, and this is the lowest that a search found in this cell.", "The band gap is indirect, from Γ to the zone-boundary point k = (0.5, 0, 0.5). Both edges of the gap belong to the majority spin. The least direct gap within one spin lies at the zone-boundary point k = (0.5, 0, 0.5). Here k is in the reciprocal axes of the conventional cell."]}, "run_times": {"relaxation_and_ground_state": ["The learned potential PET-OMat, first guess at the structure, which DFT may not use (32 atoms): 22 s on 4 vCPUs (AMD EPYC).", "r²SCAN+U single point, 7 runs (32 atoms, spin-polarised): from 30 s (16 k-points, light settings) to 46 s (24 k-points) on 4 vCPUs (AMD EPYC), summing to 4.2 min.", "r²SCAN+U single point, 19 runs (spin-polarised): from 14 s (32 atoms, 24 k-points, light settings) to 2.2 min (64 atoms, 64 k-points) on 16 vCPUs (AMD EPYC), summing to 8.9 min.", "r²SCAN+U search for the lowest filling of the orbitals, 3 runs (32 atoms, 8 k-points, spin-polarised, light settings): 28 to 39 s each on 4 vCPUs (AMD EPYC), summing to 95 s.", "r²SCAN+U relaxation, 2 runs (32 atoms, spin-polarised): 22 s (16 k-points, 6 steps) and 43 s (24 k-points, 8 steps) on 16 vCPUs (AMD EPYC).", "r²SCAN+U single point with band energies, 2 runs (32 atoms, 128 k-points, spin-polarised): 50 s (bands at 8 k-points) and 60 s (bands at 35 k-points) on 16 vCPUs (AMD EPYC).", "Together these used 3.6 vCPU-hours."]}}